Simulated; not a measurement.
{"formula": "Rb2Pb(SeO3)2", "space_group": "R-3m", "property": "refractive index and optical absorption", "method": {"name": "r²SCAN by independent particles, moved to HSE06's gap, without excitons, local fields, phonons or spin–orbit coupling", "program": "dft", "known_error": "In our tests on 54 crystals with direct gaps over 1.2 eV, it missed the refractive index measured below the gap by 3% on average, while Abbe numbers were about a quarter too high, and absorption near the edge was often only half the measured."}, "notes": ["Local fields, which are strong in a molecule or a molecular ion, would lower the index most along its bonds, and can halve the birefringence. If p, d or f levels of Pb form a band edge, spin–orbit coupling mixes them, which can shrink the spread between polarisations.", "The onsets share the error of HSE06's gap. In our tests on 56 compounds of Tl, Pb or Bi, HSE06 without spin–orbit coupling missed the measured gap by 0.5 eV on average, and was usually too wide.", "Coordinates of k are in the reciprocal axes of the conventional cell.", "The remaining notes are on the crystal's structure and ground state.", "The gap in r²SCAN is typically 20 to 30% too narrow, by our tests.", "With spin–orbit coupling a gap in r²SCAN is usually too narrow, so it needn't be nearer the real one than the gap without."], "caution": "Some of these results are doubtful; see the notes after them.", "values": {"refractive_index_at_long_wavelengths": 1.83, "electronic_permittivity": 3.36, "refractive_index_at_589_nm": 1.87, "refractive_index_at_589_nm_by_polarisation": {"across c": 1.92, "along c": 1.78}, "birefringence_at_long_wavelengths": 0.121, "birefringence_at_589_nm": 0.132, "abbe_number": 30, "onset_of_direct_absorption_at_1_per_μm_eV": 4.85, "onset_above_band_gap_eV": 0.52, "onset_of_direct_absorption_at_10_per_μm_eV": 5.08, "direct_absorption_at_589_nm_per_μm": 0, "efficiency_of_an_ideal_solar_cell_0.5_μm_thick_by_direct_absorption_percent": 0.0}, "structure": {"cell": {"a": 5.963, "c": 20.373}, "sites": [["Rb", "6c", 0, 0, 0.198], ["Pb", "3a", 0, 0, 0], ["Se", "6c", 0, 0, 0.3828], ["O", "18h", 0.1496, 0.8504, 0.5826]], "relaxed_in": "r²SCAN", "starting_structure": "a calculated one, made by putting other elements into a structure from the Materials Project or the Crystallography Open Database and relaxing it with the learned potential PET-OMat"}, "ground_state": {"method": "r²SCAN", "program": "dft", "energy_above_hull_meV_per_atom": 0, "magnetic_order": "none"}, "notes_on_the_results": {"notes": ["Every transition is moved up by 0.83 eV, which makes the least direct gap 4.77 eV, as in HSE06. The band gap in HSE06 is 4.33 eV, and without phonons nothing is absorbed between the two.", "The transition across r²SCAN's least direct gap, at the zone-boundary point k = (0, 0, 1.5), is allowed: its Kane energy 2|p|²/m is 1.20 eV, as a mean over polarisations (0.00 across c and 3.6 along c).", "Some polarisation reaches 1 per μm at 4.78 eV, and at 4.98 eV all of them do, a spread of 0.21 eV. By axis, it is first reached at 4.98 eV across c and 4.78 eV along c.", "Up to 12 eV, the mean ε₂, smoothed by 0.1 eV, has peaks of 2.5 at 5.3 eV, 4.3 at 7.5 eV and 3.0 at 10.3 eV.", "Spin–orbit coupling, which is left out, narrows the least direct gap by 0.33 eV, and may move the onsets by as much."]}, "run_times": {"this_property": ["HSE06 single point with band energies (11 atoms, 25 k-points, bands at 5 k-points): 12 s on 16 vCPUs (AMD EPYC).", "r²SCAN single point with independent-particle optics (11 atoms, 108 k-points, 92 bands, k·p interpolation between the k-points): 34 s on 4 vCPUs (Intel Xeon).", "r²SCAN single point with independent-particle optics (11 atoms, 108 k-points, 1 k-point for the optics, 23 empty bands): 8 s on 4 vCPUs (AMD EPYC).", "Together these used 6.0 vCPU-minutes."]}}